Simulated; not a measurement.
{"formula": "CaYCuTeS2", "space_group": "Cmcm", "property": "lattice thermal conductivity", "of": {"temperature_K": 600}, "method": {"name": "the phonons' Boltzmann equation with three-phonon, four-phonon and isotope scattering, and wave-like tunnelling between branches, on forces from r²SCAN", "program": "The DFT code, phono3py 4.13 and FourPhonon 1.3, with our own scripts for the force constants", "known_error": "In our test of r²SCAN near 300 K on 7 crystals with such strongly damped phonons, it was typically a factor of 1.4 from the measured value, and mostly too low."}, "notes": ["Te and S are ordered here on sites with like surroundings, over which a real sample may mix them at random. The conductivity is the ordered model's. Scattering by disorder is left out, so the disordered alloy's may be several times lower, above all where it mixes unlike masses.", "The conductivity is a mean over directions, for the perfect lattice as it is at 0 K, whether or not that survives to this temperature.", "The force constants were fitted to the forces in 118 randomly displaced supercells, with Born charges found by perturbation theory with r²SCAN.", "The strongest bonds set the cubic forces' share, which says little of a loosely held atom.", "The carriers' medians are weighted by the heat that each mode carries, and that of the free path needn't be the product of the other two. These medians follow whichever modes still carry the heat, so more scattering can raise them.", "The carriers' speed along a direction is only its part that way, and the figures that name no direction are of the mean.", "Branches are counted from the lowest at each wavevector.", "The phonons' mesh has 750 wavevectors, and a listed mode's share of the heat is that of all its equivalent wavevectors together. The modes nearest Γ also stand for the longer waves that the mesh misses, so their shares, and those of the lowest frequencies, depend on the mesh.", "Tunnelling between branches is in the conductivity, and is left out of the shares of the heat and of the medians.", "Wavevectors q are in the reciprocal axes of the conventional cell. After ≡ comes the shortest equivalent one.", "The values leave out spin–orbit coupling.", "The remaining notes are on the crystal's structure and ground state.", "r²SCAN puts Cu's and Ag's filled d levels too high, so such a compound's gap is typically 0.6 to 1.1 eV too narrow, and can close."], "caution": "Some of these results are doubtful; see the notes after them.", "structure": {"cell": {"a": 3.942, "b": 13.579, "c": 10.979}, "sites": [["Ca", "4c", 0, 0.2062, 0.25], ["Y", "4a", 0, 0, 0], ["Cu", "4c", 0, 0.5173, 0.25], ["Te", "4c", 0, 0.8916, 0.25], ["S", "8f", 0, 0.3774, 0.5851]], "relaxed_in": "r²SCAN", "starting_structure": "a calculated one from the Open Quantum Materials Database"}, "values": {"conductivity_W_per_m_K": 1.4, "conductivity_by_axis_W_per_m_K": {"a": 1.9, "b": 0.83, "c": 1.6}, "isotopically_pure_conductivity_W_per_m_K": 1.4, "conductivity_in_100_nm_grains_W_per_m_K": 1.2, "conductivity_by_axis_within_one_100_nm_grain_W_per_m_K": {"a": 1.6, "b": 0.67, "c": 1.4}, "frequency_below_which_heat_is_carried_in_100_nm_grains_cm-1": {"50%": 51, "90%": 129}, "percent_of_heat_by_the_lowest_three_branches_in_100_nm_grains": 61, "lattice_thermal_diffusivity_mm2_per_s": 0.86, "isochoric_heat_capacity_MJ_per_m3_K": 1.67, "heat_carriers": {"median_free_path_nm": 13, "median_speed_km_per_s": 2.3, "median_lifetime_ps": 5.0, "percent_of_heat_capacity_that_carries_half_the_heat": 1.6}, "heat_carriers_along_the_best_direction": {"median_speed_km_per_s": 1.7, "median_lifetime_ps": 3.8, "percent_of_heat_capacity_that_carries_half_the_heat": 1.4}, "heat_carriers_along_the_worst_direction": {"median_speed_km_per_s": 1.9, "median_lifetime_ps": 8.2, "percent_of_heat_capacity_that_carries_half_the_heat": 0.21}, "frequency_below_which_heat_is_carried_cm-1": {"50%": 46, "90%": 112}, "percent_of_heat_by_frequency_cm-1": {"0 to 20": 12, "20 to 40": 31, "40 to 60": 27, "60 to 80": 12, "80 to 100": 6, "100 to 120": 3, "120 to 140": 1, "140 to 160": 2, "160 to 180": 1, "over 180": 5}, "percent_of_heat_by_branch": {"1": 31, "2": 16, "3": 18, "4": 6, "5": 6, "6": 3, "7 to 36": 19}, "modes_that_carry_the_most_heat": [{"branch": 3, "at": "q = (1/15, 0, 0)", "equivalent_wavevectors": 2, "frequency_cm-1": 30, "speed_km_per_s": 5.1, "lifetime_ps": 21, "percent_of_heat": 3.2}, {"branch": 1, "at": "q = (0, 1/5, 1/5)", "equivalent_wavevectors": 4, "frequency_cm-1": 18, "speed_km_per_s": 2.9, "lifetime_ps": 33, "percent_of_heat": 2.7}, {"branch": 2, "at": "q = (1/15, 1/5, 0)", "equivalent_wavevectors": 4, "frequency_cm-1": 19, "speed_km_per_s": 2.5, "lifetime_ps": 24, "percent_of_heat": 1.5}, {"branch": 1, "at": "q = (1/15, 1/5, 1/5)", "equivalent_wavevectors": 8, "frequency_cm-1": 20, "speed_km_per_s": 2.4, "lifetime_ps": 15, "percent_of_heat": 1.5}, {"branch": 3, "at": "q = (1/15, 1/5, 1/5)", "equivalent_wavevectors": 8, "frequency_cm-1": 39, "speed_km_per_s": 4.1, "lifetime_ps": 5.0, "percent_of_heat": 1.5}, {"branch": 3, "at": "q = (1/15, 1/5, 0)", "equivalent_wavevectors": 4, "frequency_cm-1": 35, "speed_km_per_s": 4.7, "lifetime_ps": 7.1, "percent_of_heat": 1.5}, {"branch": 3, "at": "q = (1/15, 0, 1/5)", "equivalent_wavevectors": 4, "frequency_cm-1": 36, "speed_km_per_s": 4.2, "lifetime_ps": 7.9, "percent_of_heat": 1.4}, {"branch": 3, "at": "q = (0, 1/5, 0)", "equivalent_wavevectors": 2, "frequency_cm-1": 19, "speed_km_per_s": 3.8, "lifetime_ps": 17, "percent_of_heat": 1.2}], "heat_capacity_weighted_anharmonic_linewidth_percent_of_frequency": 5.5, "cubic_forces_at_classical_thermal_displacements_percent_of_harmonic": 29, "four_phonon_percent_of_heat_carrying_phonons_scattering": 14, "tunnelling_percent_of_conductivity": 14}, "ground_state": {"method": "r²SCAN", "program": "dft", "energy_above_hull_meV_per_atom": 65, "magnetic_order": "none"}, "notes_on_the_results": {"notes": ["The conductivity would be 16% higher without four-phonon scattering, and 2% lower in the relaxation-time approximation.", "Our own correction for the longest sound waves, which phono3py's mesh samples poorly, gives 8% of the conductivity.", "The grains' walls are taken to scatter every phonon. The conductivity in grains includes 0.20 W/(m K) of tunnelling, which was calculated again with the walls' scattering added to the modes' widths. The values by axis within one grain include tunnelling.", "Tunnelling isn't calculated again for the mean values without four-phonon scattering and with one isotope of each element, but is held at 0.20 W/(m K).", "By the fitted force constants, the lowest optical mode at Γ is 53 cm⁻¹, moving the atoms mostly along a, with 54% of its kinetic energy on Te and 38% on Cu; and the lowest mode of the waves that double the cell, at the zone-boundary point q = (1, 0, 0) ≡ (0, 1, 0), is 8 cm⁻¹, moving the atoms mostly along c, with 37% of its kinetic energy on Te, 25% on Y, 15% on Cu and 15% on S. Under 40 cm⁻¹ the fit can be off by tens of cm⁻¹, and can hide a weak instability. A mode can be low because its atoms are heavy, so these shares needn't show which atom is held most loosely.", "At 600 K its phonons are strongly damped. Heat then also shifts their frequencies, which is left out, and can change the value by a third or more.", "In its harmonic spectrum, by frozen waves, a mode at Γ or on the zone's boundary is too soft, beside the calculation's noise, to be sure of its frequency or that it's real."]}, "run_times": {"this_property": ["Drawing of randomly displaced supercells: 2 s on 4 vCPUs (AMD EPYC).", "r²SCAN single point, 106 runs: from 6 s (48 atoms, 5 k-points) to 85 s (60 atoms, 24 k-points) on 16 vCPUs, summing to 36 min.", "r²SCAN single point, 16 runs (36 atoms, 2×2×2 k-mesh): 26 to 42 s each on 4 vCPUs (Intel Xeon), summing to 8.9 min.", "r²SCAN DFPT permittivity and Born charges with their ground state (12 atoms, 96 k-points, 324-point k-mesh for the density and further k-points of its own for the field's response): 2.3 min on 16 vCPUs (Intel Xeon).", "phono3py and FourPhonon, phonon Boltzmann transport with three-phonon scattering and randomly sampled four-phonon processes, after a fit of force constants to given forces (12 atoms, 750 three-phonon q-points): 4.1 min on 16 vCPUs (AMD EPYC).", "Together these used 12 vCPU-hours."]}}